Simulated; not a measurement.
{"formula": "C16H8O10V2", "space_group": "I4_122", "property": "piezoelectric response", "method": {"name": "r²SCAN+rVV10, from the Berry phases and stresses of strained cells, the Born charges and the vibrations at Γ, at 0 K, with those charges from Berry phases, and with the electronic permittivity in HSE06, in its magnetic order", "program": "dft", "known_error": "In our tests of r²SCAN on three crystals like wurtzite, d₃₃ was 2 to 20% from the measured one, and a soft crystal's coefficients, or those whose electrons' and atoms' parts largely cancel, can be much further off; none of those tests was on a magnet."}, "notes": ["Perturbation theory here doesn't take r²SCAN with spin, so the electronic permittivity, on which k² and g rest in part, is HSE06's. In our tests HSE06's electronic permittivity was 5% below the measured one in MnO, and 7 to 25% below PBEsol+U's in four oxides. The H nuclei's zero-point motion is left out, and can change the response greatly where a hydrogen bond is short or a group of atoms turns easily.", "The coefficients are the independent ones of one domain, in Voigt's notation, with x along a and y in the plane of a and b. e is for a held strain, and d for a free crystal. Both change sign in the inverted crystal.", "The remaining notes are on the crystal's structure and ground state.", "Without a U, the gap in r²SCAN+rVV10 of a compound with moments on an open d shell can be several times too narrow.", "r²SCAN+rVV10 can choose the wrong magnetic order, or give one to a crystal that really has none."], "caution": "Some of these results are doubtful; see the notes after them.", "values": {"largest_longitudinal_e_C_per_m2": 0.0, "largest_longitudinal_d_pC_per_N": 0.0, "largest_shear_d_pC_per_N": 1.8, "size_of_hydrostatic_d_pC_per_N": 0.0, "largest_longitudinal_g_mV_m_per_N": 0.0, "largest_thickness_coupling_k2_percent": 0.0, "largest_shear_thickness_coupling_k2_percent": 0.2, "largest_clamped_film_e31f_C_per_m2": 0.04, "largest_harvesting_figure_GPa": 0.08, "e_C_per_m2": {"e14": -0.04}, "d_pC_per_N": {"d14": -1.8}, "elastic_constants_GPa": {"C11": 45.6, "C12": 43.9, "C13": 22.1, "C33": 116, "C44": 23.0, "C66": 6.5}}, "structure": {"cell": {"a": 15.106, "c": 12.076}, "sites": [["V", "8e", 0.1896, 0.8104, 0], ["H", "8c", 0, 0, 0.1165], ["H", "8f", 0.6874, 0.25, 0.125], ["H", "16g", 0.0664, 0.6258, 0.8276], ["C", "8c", 0, 0, 0.2061], ["C", "8c", 0, 0, 0.439], ["C", "16g", 0.0382, 0.5695, 0.8703], ["C", "16g", 0.0403, 0.5684, 0.9856], ["C", "16g", 0.0886, 0.64, 0.0449], ["O", "8f", 0.7512, 0.25, 0.125], ["O", "16g", 0.103, 0.7108, -0.0078], ["O", "16g", 0.1138, 0.6234, 0.1423]], "relaxed_in": "r²SCAN+rVV10", "starting_structure": "a measured one from the Crystallography Open Database"}, "ground_state": {"method": "r²SCAN+rVV10", "program": "dft", "energy_above_hull_meV_per_atom": 175, "magnetic_order": "antiferromagnetic"}, "notes_on_the_results": {"notes": ["Its symmetry allows a shear response alone, and no longitudinal one. Of e₁₄, 0.00 comes from the electrons with the atoms held, and −0.04 from the atoms' shifts.", "A plate's most nearly longitudinal thickness vibration has a coupling k² of under 0.1%, however the plate is cut. A shear thickness vibration's k² is up to 0.2%, with the normal along (x, y, z) = (0.66, 0.66, 0.37). Its motion is along (x, y, z) = (0.71, −0.71, 0.00), with an e of 0.01 C/m² in size and a stiffness at zero field of 3.9 GPa. The static permittivity along that normal is 2.6.", "In a film that its substrate holds in the plane, the transverse coefficient e₃₁,f, which is the charge on its faces for a stretch in the plane, is up to 0.04 C/m² in size, with the film's normal along (x, y, z) = (0.48, 0.87, 0.06). The harvesting figure e₃₁,f²/ε is up to 0.08 GPa, with the normal along (x, y, z) = (0.49, 0.87, 0.06), where the film's relative permittivity is 2.5.", "The largest shear coefficient of any cut is 1.8 pC/N in size, with the field along any direction normal to c, and the shear in the plane normal to the field. The crystal isn't polar, so an equal pressure on all sides gives no polarisation.", "No total e here reaches 0.1 C/m², and two programs' values can differ by 0.02 C/m², so e and the figures that follow from it are rough.", "For comparison, the crystal was relaxed again and calculated wholly in PBEsol, with a U of 2.4 eV on V, without dispersion forces. Its volume there is 0.9% larger. Its gap on the k-mesh is then 1.69 eV. That gives a largest longitudinal e of 0.00 C/m² and d of 0.0 pC/N. That relaxation, and any run in PBEsol with phonons or Berry phases, count in this record's times, but not in its values."]}, "run_times": {"this_property": ["r²SCAN+rVV10 finite-difference Γ-point phonons with their ground state (72 atoms, 3×3×3 k-mesh, spin-polarised): 3.6 h on 16 vCPUs (Intel Xeon).", "r²SCAN+rVV10 single point with Berry-phase polarisation, 60 runs (72 atoms, 3×3×3 k-mesh, spin-polarised): 68 s to 5.1 min each on 16 vCPUs, summing to 2.6 h.", "HSE06 single point (72 atoms, 2×2×2 k-mesh, spin-polarised): 4.7 min on 16 vCPUs (Intel Xeon).", "HSE06 DFPT permittivity and Born charges with their ground state (72 atoms, 2×2×2 k-mesh, further k-points of its own for the field's response, spin-polarised): 37 min on 32 vCPUs (Intel Xeon).", "PBEsol+U single point, 3 runs (72 atoms, spin-polarised): from 27 s (2×2×2 k-mesh) to 49 s (3×3×3 k-mesh) on 16 vCPUs (Intel Xeon), summing to 1.7 min.", "PBEsol+U search for the lowest filling of the orbitals (72 atoms, 3 k-points, spin-polarised, light settings): 2.0 min on 16 vCPUs (Intel Xeon).", "PBEsol+U relaxation (72 atoms, 2×2×2 k-mesh, spin-polarised, 6 steps): 37 s on 16 vCPUs (Intel Xeon).", "PBEsol+U single point with band energies, 2 runs (72 atoms, 3×3×3 k-mesh, spin-polarised): 3.1 min (bands at 37 k-points) and 4.3 min (bands at 46 k-points) on 16 vCPUs (Intel Xeon).", "PBEsol+U DFPT Γ-point phonons, permittivity and Born charges with their ground state (72 atoms, 3×3×3 k-mesh, further k-points of its own for the field's response, spin-polarised): 1.7 h on 16 vCPUs (Intel Xeon).", "PBEsol+U single point with Berry-phase polarisation, 5 runs (72 atoms, 3×3×3 k-mesh, spin-polarised): 35 to 89 s each on 16 vCPUs (Intel Xeon), summing to 5.2 min.", "Together these used 152 vCPU-hours."]}}